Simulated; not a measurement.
{"formula": "TiBrCl", "space_group": "Pmn2_1", "property": "band gap", "method": {"name": "HSE06, without phonons or spin–orbit coupling", "program": "dft", "known_error": "In our tests on 44 magnetic insulators of 3d metals, HSE06 missed the measured gap, mostly an edge of absorption, by 0.7 eV on average, and was usually too wide."}, "notes": ["Whether the gap is direct is judged in the zone of the magnetic cell, which is twice as large as the crystal's primitive cell and folds its bands.", "Excitations within a partly filled d shell can absorb light far below this gap.", "The remaining notes are on the crystal's structure and ground state.", "r²SCAN+U+rVV10 can choose the wrong magnetic order, or give one to a crystal that really has none."], "caution": "The crystal's structure or ground state is in some doubt; see the notes after the results.", "structure": {"cell": {"a": 3.802, "b": 6.575, "c": 12.144}, "sites": [["Ti", "2a", 0, -0.0752, -0.0024], ["Ti", "2a", 0, 0.5647, 0.5], ["Br", "2a", 0, 0.2641, 0.8715], ["Br", "2a", 0, 0.903, 0.626], ["Cl", "2a", 0, 0.2381, 0.3859], ["Cl", "2a", 0, 0.5974, 0.1117]], "relaxed_in": "r²SCAN+U+rVV10 (U = 1.4 eV on Ti)", "starting_structure": "a calculated one from the Open Quantum Materials Database"}, "values": {"band_gap_eV": 2.63, "gap_type": "indirect", "least_direct_gap_eV": 2.72, "sizes_of_the_largest_moments_within_atomic_spheres_μB": {"Ti": 1.54}}, "ground_state": {"method": "r²SCAN+U+rVV10", "program": "dft", "energy_above_hull_meV_per_atom": 4, "band_gap_eV": 2.11, "magnetic_order": "antiferromagnetic"}, "notes_on_the_results": {"notes": ["The remaining notes are on the crystal's structure and ground state.", "The crystal's relaxation moved far from the starting structure."]}, "run_times": {"this_property": ["HSE06 single point with band energies (24 atoms, 12 k-points, bands at 5 k-points, spin-polarised): 2.5 min on 16 vCPUs (Intel Xeon)."]}}